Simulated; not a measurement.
{"formula": "Ag2WO4", "space_group": "Fd-3m", "property": "each d shell's own U and V, and the gap and moments with them", "method": {"name": "linear response for U and V in r²SCAN, starting from the crystal as relaxed in r²SCAN", "program": "dft", "settings": {"element": "W"}, "run_in": "r²SCAN+U+V", "as_run": ["The DFT code calculated U and V by linear response in r²SCAN, without spin and with no atom moved, and repeated that until they were self-consistent."], "by_quantity": ["band gap: r²SCAN with its own U and V"], "in_general": "U, the repulsion within a d shell, and V, that with the ligands' p shells, come from their occupations' response to shifted levels, self-consistently in r²SCAN, on the ground state's structure and magnetic order. A U belongs to its functional and orbitals, here the 2+ ions'. Gaps missed measured ones by 0.4 eV on average in chlorides, bromides and chalcogenides, and 1 in oxides. MnF₂'s is over 3 eV too narrow. The DFT code calculates the states, their responses and each U and V. Our own scripts take means, gaps and orbitals' shares from its outputs, and the middle of any V that it gives only as a range.", "caveats": ["U and V are calculated, but the orbitals on which they act were chosen here partly for giving gaps nearer to some measured ones, perhaps including this crystal's."]}, "notes": ["The DFT code calculated U and V by linear response in r²SCAN, without spin and with no atom moved, and repeated that until they were self-consistent.", "The d shell is full on Ag, which gets no U, since a full shell barely responds."], "structure": {"origin_choice": 2, "cell": {"a": 9.345}, "sites": [["Ag", "16c", 0, 0, 0], ["W", "8b", 0.375, 0.375, 0.375], ["O", "32e", 0.2646, 0.2646, 0.2646]], "relaxed_in": "r²SCAN", "starting_structure": "a calculated one from the Open Quantum Materials Database"}, "values": {"mean_U_by_linear_response_in_r²SCAN_in_eV": 3.4, "mean_V_to_the_ligands_by_linear_response_in_r²SCAN_in_eV": 1.17, "band_gap_by_r²SCAN+U+V_in_eV": 2.08, "band_gap_by_r²SCAN+U_with_its_own_U_and_no_V_in_eV": 2.07, "largest_moment_of_an_atom_by_r²SCAN+U+V_in_μB": 0}, "notes_on_the_results": {"notes": ["U: W 3.40 eV. V: W–O 1.17 eV at 1.79 Å.", "Raising the d levels of one W atom drives electrons out of its shell at 0.401 per eV with the potential held, and at 0.171 once the other electrons have responded. U is roughly the difference of those two rates' reciprocals.", "Occupations of the natural d orbitals, out of 1: W, 3.67 electrons, 0.38 × 3, 0.35 × 2 of each spin.", "Band gap: U and V give 2.08 eV, the same U alone gives 2.07 eV, and plain r²SCAN gives 2.11 eV.", "Within 0.3 eV of the k-mesh's band edges, the valence band is 65% Ag d and 33% O p, and the conduction band 3% O p and 96% other orbitals. Here d is counted on the 2+ ions' orbitals, and the other orbitals are all the rest, such as s bands and the other cations' empty shells."]}, "run_times": {"this_calculation": ["r²SCAN+U+V self-consistent Hubbard parameters by DFPT with ground states and bands (14 atoms, 2×2×2 k-mesh, 4-point q-mesh): 54 s on 16 vCPUs (AMD EPYC)."]}}